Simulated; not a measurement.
{"formula": "CaPd5P2", "space_group": "Immm", "property": "vacancy", "of": {"defect": "Ca vacancy", "charge": 0}, "method": {"name": "r²SCAN supercell, relaxed in a fixed cell", "program": "dft", "known_error": "In 25 pure metals the vacancy's energy was 0.3 eV from the measured one on average and up to 1.1 eV off; no alloy or metallic compound was checked, and of magnetic compounds only two oxides, whose O vacancies were 0.3 and 0.9 eV too high."}, "notes": ["It is in a supercell of 64 atoms that repeats every 10.7 Å.", "In the compound the chemical potential of Ca is at most its element's, and wherever it is lower, the vacancy costs less by as much."], "values": {"formation_energy_with_its_atom_put_in_its_element_eV": 3.65, "the_same_with_no_atom_moved_eV": 3.68, "element_as": "fcc Ca (space group Fm-3m)", "change_of_net_moment_muB": 0.0}, "structure": {"cell": {"a": 4.043, "b": 6.951, "c": 9.356}, "sites": [["Ca", "2a", 0, 0, 0], ["Pd", "2d", 0.5, 0, 0.5], ["Pd", "8l", 0, 0.198, 0.3452], ["P", "4j", 0.5, 0, 0.2525]], "relaxed_in": "r²SCAN", "starting_structure": "a calculated one from the Open Quantum Materials Database"}, "ground_state": {"method": "r²SCAN", "program": "dft", "energy_above_hull_meV_per_atom": 47, "magnetic_order": "none"}, "notes_on_the_results": {"notes": ["Relaxing moves the nearest atoms: 4 P by 0.03 Å inwards; 14 Pd by 0.01 Å outwards on average.", "A learned potential (PET-OMat) gave DFT its first guess, and found no other low minimum by pushing the atoms around this vacancy."]}, "run_times": {"this_property": ["The learned potential PET-OMat, relaxations of a supercell with a vacancy (63 atoms, 1 defect position): 31 s on 16 vCPUs (AMD EPYC).", "r²SCAN relaxation in a fixed cell, 2 runs (16 k-points, 4 steps): 28 s (63 atoms) and 28 s (64 atoms) on 16 vCPUs (AMD EPYC).", "r²SCAN single point, 5 runs: from 18 s (63 atoms, 16 k-points) to 83 s (63 atoms, 147 k-points) on 16 vCPUs (AMD EPYC), summing to 3.5 min.", "r²SCAN single point (8 atoms, 128 k-points): 21 s on 4 vCPUs (Intel Xeon).", "Together these used 81 vCPU-minutes.", "Its runs, timed or not, include those on the perfect crystal, but not any shared ones behind its element's energy."]}}